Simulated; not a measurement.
{"formula": "C14H14N2O4Zn", "space_group": "P-1", "property": "electric field gradients and quadrupole couplings", "method": {"name": "r²SCAN+rVV10", "program": "dft", "known_error": "In our tests on 74 crystals, 83 quadrupole couplings of various elements lay typically 10% from the measured ones, and within 25% four times in five, though small ones can be far off."}, "notes": ["The gradients are for atoms at rest. Vzz is the tensor's principal value of largest size. A coupling is the size of eQVzz/h, for the isotope's tabulated quadrupole moment Q (Stone, IAEA, INDC(NDS)-0833, 2021). A site's number counts its element's sites in the structure's order.", "Our tests had no ²H, and no ¹⁴N in a molecule. Where water or a CH₃, NH₃ or NH₄ group turns, a measured coupling is an average, and can be far smaller.", "The remaining notes are on the crystal's structure and ground state.", "The gap in r²SCAN+rVV10 is typically 20 to 30% too narrow, by our tests."], "caution": "Some of these results are doubtful; see the notes after them.", "values": {"sites": {"N1": {"Vzz_1e21_V_per_m2": -7.45, "asymmetry": 0.26, "Vzz_axis": "at 59° to its shortest bond (to C)", "isotope": "14N", "quadrupole_coupling_size_MHz": 3.68, "highest_NQR_line_MHz": 3.0}, "N2": {"Vzz_1e21_V_per_m2": -7.17, "asymmetry": 0.25, "Vzz_axis": "at 58° to its shortest bond (to C)", "isotope": "14N", "quadrupole_coupling_size_MHz": 3.55, "highest_NQR_line_MHz": 2.88}, "H1": {"Vzz_1e21_V_per_m2": 2.82, "asymmetry": 0.06, "isotope": "2H", "quadrupole_coupling_size_MHz": 0.195, "highest_NQR_line_MHz": 0.149}, "H2": {"Vzz_1e21_V_per_m2": 2.63, "asymmetry": 0.08, "isotope": "2H", "quadrupole_coupling_size_MHz": 0.182, "highest_NQR_line_MHz": 0.14}, "H3": {"Vzz_1e21_V_per_m2": 2.78, "asymmetry": 0.07, "isotope": "2H", "quadrupole_coupling_size_MHz": 0.192, "highest_NQR_line_MHz": 0.147}, "H4": {"Vzz_1e21_V_per_m2": 2.62, "asymmetry": 0.08, "isotope": "2H", "quadrupole_coupling_size_MHz": 0.181, "highest_NQR_line_MHz": 0.139}, "H5": {"Vzz_1e21_V_per_m2": 2.86, "asymmetry": 0.02, "isotope": "2H", "quadrupole_coupling_size_MHz": 0.197, "highest_NQR_line_MHz": 0.149}, "H6": {"Vzz_1e21_V_per_m2": 2.76, "asymmetry": 0.06, "isotope": "2H", "quadrupole_coupling_size_MHz": 0.191, "highest_NQR_line_MHz": 0.146}, "H7": {"Vzz_1e21_V_per_m2": 2.9, "asymmetry": 0.07, "isotope": "2H", "quadrupole_coupling_size_MHz": 0.2, "highest_NQR_line_MHz": 0.154}, "H8": {"Vzz_1e21_V_per_m2": 2.88, "asymmetry": 0.05, "isotope": "2H", "quadrupole_coupling_size_MHz": 0.199, "highest_NQR_line_MHz": 0.152}, "H9": {"Vzz_1e21_V_per_m2": 2.83, "asymmetry": 0.04, "isotope": "2H", "quadrupole_coupling_size_MHz": 0.196, "highest_NQR_line_MHz": 0.149}, "H10": {"Vzz_1e21_V_per_m2": 2.85, "asymmetry": 0.02, "isotope": "2H", "quadrupole_coupling_size_MHz": 0.197, "highest_NQR_line_MHz": 0.149}, "H11": {"Vzz_1e21_V_per_m2": 2.83, "asymmetry": 0.03, "isotope": "2H", "quadrupole_coupling_size_MHz": 0.196, "highest_NQR_line_MHz": 0.148}, "H12": {"Vzz_1e21_V_per_m2": 2.75, "asymmetry": 0.01, "isotope": "2H", "quadrupole_coupling_size_MHz": 0.19, "highest_NQR_line_MHz": 0.143}, "H13": {"Vzz_1e21_V_per_m2": 2.8, "asymmetry": 0.03, "isotope": "2H", "quadrupole_coupling_size_MHz": 0.194, "highest_NQR_line_MHz": 0.147}, "H14": {"Vzz_1e21_V_per_m2": 2.83, "asymmetry": 0.02, "isotope": "2H", "quadrupole_coupling_size_MHz": 0.196, "highest_NQR_line_MHz": 0.148}, "Zn": {"Vzz_1e21_V_per_m2": 3.97, "asymmetry": 0.34, "isotope": "67Zn", "quadrupole_coupling_size_MHz": 11.7, "highest_NQR_line_MHz": 3.44}, "C1": {"Vzz_1e21_V_per_m2": 3.18, "asymmetry": 0.22}, "C2": {"Vzz_1e21_V_per_m2": 3.31, "asymmetry": 0.74}, "C3": {"Vzz_1e21_V_per_m2": 3.11, "asymmetry": 0.19}, "C4": {"Vzz_1e21_V_per_m2": 2.95, "asymmetry": 0.77}, "C5": {"Vzz_1e21_V_per_m2": 3.41, "asymmetry": 0.34}, "C6": {"Vzz_1e21_V_per_m2": 3.34, "asymmetry": 0.39}, "C7": {"Vzz_1e21_V_per_m2": 3.94, "asymmetry": 0.42}, "C8": {"Vzz_1e21_V_per_m2": 3.24, "asymmetry": 0.74}, "C9": {"Vzz_1e21_V_per_m2": 2.76, "asymmetry": 0.12}, "C10": {"Vzz_1e21_V_per_m2": 3.09, "asymmetry": 0.09}, "C11": {"Vzz_1e21_V_per_m2": 3.38, "asymmetry": 0.75}, "C12": {"Vzz_1e21_V_per_m2": 0.56, "asymmetry": 0.73}, "C13": {"Vzz_1e21_V_per_m2": 3.95, "asymmetry": 0.29}, "C14": {"Vzz_1e21_V_per_m2": 0.56, "asymmetry": 0.83}, "O1": {"Vzz_1e21_V_per_m2": -13.3, "asymmetry": 0.6, "isotope": "17O", "quadrupole_coupling_size_MHz": 8.22, "highest_NQR_line_MHz": 2.32}, "O2": {"Vzz_1e21_V_per_m2": -10.1, "asymmetry": 0.84, "isotope": "17O", "quadrupole_coupling_size_MHz": 6.28, "highest_NQR_line_MHz": 1.7}, "O3": {"Vzz_1e21_V_per_m2": -11.8, "asymmetry": 0.79, "isotope": "17O", "quadrupole_coupling_size_MHz": 7.32, "highest_NQR_line_MHz": 2.0}, "O4": {"Vzz_1e21_V_per_m2": -11.9, "asymmetry": 0.49, "isotope": "17O", "quadrupole_coupling_size_MHz": 7.37, "highest_NQR_line_MHz": 2.12}}}, "structure": {"cell": {"a": 7.723, "b": 8.936, "c": 10.418, "alpha": 108.5, "beta": 98.66, "gamma": 99.49}, "sites": [["N", "2i", 0.1524, 0.1764, 0.3315], ["N", "2i", 0.1751, 0.7959, 0.9642], ["H", "2i", 0.0149, 0.3677, 0.0004], ["H", "2i", 0.0386, 0.5904, 0.2193], ["H", "2i", 0.0422, 0.9694, 0.6201], ["H", "2i", 0.0476, 0.7633, 0.3976], ["H", "2i", 0.3195, 0.3379, 0.8556], ["H", "2i", 0.3412, 0.3408, 0.2966], ["H", "2i", 0.3515, 0.5651, 0.5116], ["H", "2i", 0.367, 0.7372, 0.6921], ["H", "2i", 0.37, 0.9382, 0.9099], ["H", "2i", 0.3554, 0.1364, 0.6077], ["H", "2i", 0.3857, 0.4255, 0.0403], ["H", "2i", 0.4678, 0.8366, 0.4804], ["H", "2i", 0.4958, 0.2824, 0.9493], ["H", "2i", 0.4737, 0.6812, 0.3277], ["Zn", "2i", 0.1667, 0.9834, 0.1503], ["C", "2i", 0.0421, 0.2679, 0.5394], ["C", "2i", 0.0448, 0.1507, 0.4155], ["C", "2i", 0.0543, 0.5247, 0.8039], ["C", "2i", 0.066, 0.6491, 0.9267], ["C", "2i", 0.1551, 0.422, 0.5801], ["C", "2i", 0.1619, 0.5508, 0.7126], ["C", "2i", 0.2336, 0.1819, 0.9664], ["C", "2i", 0.2587, 0.3241, 0.3687], ["C", "2i", 0.2632, 0.4486, 0.4896], ["C", "2i", 0.2775, 0.7032, 0.7536], ["C", "2i", 0.2799, 0.8206, 0.8785], ["C", "2i", 0.3659, 0.3154, 0.9503], ["C", "2i", 0.3866, 0.883, 0.2942], ["C", "2i", 0.5022, 0.8126, 0.3789], ["O", "2i", 0.1006, 0.1049, 0.8683], ["O", "2i", 0.2172, 0.8286, 0.2658], ["O", "2i", 0.2677, 0.1582, 0.0798], ["O", "2i", 0.4555, 0.9923, 0.2533]], "relaxed_in": "r²SCAN+rVV10", "starting_structure": "a measured one from the Crystallography Open Database"}, "ground_state": {"method": "r²SCAN+rVV10", "program": "dft", "energy_above_hull_meV_per_atom": 161, "magnetic_order": "none"}, "notes_on_the_results": {"notes": ["By Löwdin's projections, N1's p orbital along the axis of Vzz holds 1.59 electrons, and the two across it 1.18 each on average; N2's p orbital along the axis of Vzz holds 1.59 electrons, and the two across it 1.19 each on average. These counts move charge from anions to cations, so they compare only between sites with like neighbours, and to about 0.03 electron. In our tests such counts followed large changes of a gradient, but not always those of about 10%.", "Where the asymmetry is near 1, Vzz's sign and axis say little."]}, "run_times": {"this_property": ["r²SCAN+rVV10 single point with electric field gradients (70 atoms, 72 k-points): 34 s on 16 vCPUs (AMD EPYC).", "r²SCAN+rVV10 single point (70 atoms, 72 k-points): 62 s on 16 vCPUs (AMD EPYC).", "Together these used 26 vCPU-minutes."]}}